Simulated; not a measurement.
{"formula": "KBaSbS4", "space_group": "P2_1/m", "property": "band gap", "method": {"name": "HSE06, without phonons or spin–orbit coupling, but for the values that name the coupling", "program": "dft", "known_error": "In our tests on 150 semiconductors to which it gave 1 to 4 eV, HSE06 missed the measured gap by 0.3 eV on average, and was up to about 1 eV too narrow in ionic ones."}, "notes": ["The change that spin–orbit coupling makes to the gap is from HSE06 made self-consistent with it.", "Coordinates of k are in the reciprocal axes of the conventional cell."], "values": {"band_gap_eV": 2.94, "gap_type": "direct", "valence_top_at": "Γ", "conduction_bottom_at": "Γ", "least_direct_gap_eV": 2.94, "band_gap_with_spin_orbit_eV": 2.94, "least_direct_gap_with_spin_orbit_eV": 2.94}, "structure": {"cell": {"a": 7.203, "b": 6.957, "c": 8.762, "beta": 107.33}, "sites": [["K", "2e", 0.2245, 0.25, 0.4327], ["Ba", "2e", 0.2685, 0.25, 0.9442], ["Sb", "2e", 0.7105, 0.25, 0.7922], ["S", "2e", 0.8856, 0.25, 0.0661], ["S", "2e", 0.9117, 0.25, 0.6291], ["S", "4f", 0.5008, 0.012, 0.2555]], "relaxed_in": "r²SCAN+rVV10", "starting_structure": "a calculated one from the Alexandria database"}, "ground_state": {"method": "r²SCAN+rVV10", "program": "dft", "energy_above_hull_meV_per_atom": 19, "band_gap_eV": 2.24, "band_gap_with_spin_orbit_eV": 2.24, "magnetic_order": "none"}, "notes_on_the_results": {"notes": ["The valence bands are as high at the zone-boundary point k = (0, 0, 0.5), to within 0.01 eV."]}, "run_times": {"this_property": ["HSE06 single point with band energies, 2 runs (14 atoms): 18 s (12 k-points, bands at 1 k-point) and 30 s (24 k-points, bands at 2 k-points) on 16 vCPUs (Intel Xeon).", "HSE06+SOC single point with band energies (14 atoms, 12 k-points, bands at 1 k-point): 39 s on 16 vCPUs (AMD EPYC).", "Together these used 23 vCPU-minutes."]}}